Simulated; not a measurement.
{"material": "amorphous Si₆₀Ca₄₀ oxynitride with 41% N", "family": "silicate glasses and oxynitrides", "design": {"base": "Si", "second": "Ca", "second_percent": 40, "third": null, "third_percent": 0, "fourth": null, "fourth_percent": 0, "nitrogen": 41}, "nominal_atomic_percent": {"Ca": 17.18, "N": 23.39, "O": 33.65, "Si": 25.78}, "method": "One cell of this glass, which learned potentials quenched from the melt and DFT then relaxed. One cell's values scatter about the glass's. Springs kept the hot anions from pairing. So fast a quench leaves more disorder than a real glass has, and the composition may really crystallise or unmix. VASP then calculated the cells in r²SCAN+rVV10 at one k-point, without spin. A cell counts as relaxed if no force is over 0.15 eV/Å. A learned potential proposes how the ions follow a strain or a field, and directions in which it slides are pinned. That can leave one cell's modulus a fifth too high. The moduli are Voigt's averages, an upper bound. Neighbours are counted within 1.32 times the cation's usual distance to its three nearest anions, and their means are over the cations. The mean bond length averages each kind of bond's median. The formation energy is from the elements' crystals and molecules, whose runs had their own cutoff and k-meshes, with no correction. The electrons' responses are plain r²SCAN's. The spectrum is of independent electrons on a finer mesh, with the empty bands raised by HSE06's shift. Tauc's line is fitted where α is 30,000 to 200,000 per cm, and no gap is given where it ends well below the cells' lowest transitions. The index is at 633 nm, from ε∞ in a finite field, with that spectrum's dispersion.", "check_against_measurements": {"summary": "Against measurements on dense films and bulk glasses of oxides and oxynitrides, this method's mean error, and its root-mean-square error in a change, were: density 1% low and 5% (45 cases); Young's modulus 18% low and 21% (29 cases); index 1% high and 3% (34 cases); dielectric constant κ 3% low and 37% (76 cases); Tauc gap 13% low and 23% (31 cases, and 1 with no value). Over amorphous materials of all sorts, they were 1% high and 2% for 50 bond lengths, and 1% high and 13% for 53 coordination numbers. No formation energy or thermal conductivity was compared.", "properties": {"density": {"bar": "met", "least_change_taken_as_resolved": "12%"}, "Young's modulus": {"bar": "missed, with an error in a change of 21% (23% among films), against a bar of 11% and 64% for predicting no change", "least_change_taken_as_resolved": "26%"}, "refractive index": {"bar": "missed, with an error in a change of 4.1% among films, against a bar of 3.5% and 19% for predicting no change", "least_change_taken_as_resolved": "7%"}, "dielectric constant κ": {"bar": "missed, with an error in a change of 37% (45% among films), against a bar of 15% and 90% for predicting no change", "least_change_taken_as_resolved": "57%"}, "Tauc gap": {"bar": "missed, with an error in a change of 23%, against a bar of 9% and 39% for predicting no change", "least_change_taken_as_resolved": "26%"}, "mean bond length": {"bar": "missed, with an error in a change of 2.7% among films, against a bar of 2% and 22% for predicting no change", "least_change_taken_as_resolved": "4%"}, "mean coordination number": {"bar": "missed, with an error in a change of 13% (15% among films), against a bar of 10% and 69% for predicting no change", "least_change_taken_as_resolved": "17%"}}}, "atoms_in_the_cell": {"Ca": 18, "N": 24, "O": 34, "Si": 26}, "density_g_per_cm3": 2.835, "youngs_modulus_gpa": 100.776, "mean_coordination": 4.682, "mean_bond_length_angstrom": 2.042, "formation_energy_ev_per_atom": -2.344, "static_dielectric_constant": 10.869, "refractive_index": 1.799, "tauc_gap_ev": 5.083, "bulk_modulus_gpa": 77.199, "shear_modulus_gpa": 39.291, "electronic_dielectric_constant": 3.156, "hse06_gap_between_levels_at_gamma_ev": 4.33, "failures": [], "structure_from_the_learned_potential": {"cubic_cell_side_angstrom": 11.108, "positions_angstrom": {"Ca": [[3.432, 9.248, 4.097], [5.003, 3.954, 7.947], [0.31, 9.753, 7.375], [5.736, 3.505, 3.451], [7.379, 9.461, 1.162], [6.195, 7.564, 6.397], [1.559, 6.604, 8.114], [9.143, 4.696, 8.778], [8.919, 1.51, 5.858], [6.619, 3.761, 11.054], [3.585, 5.76, 10.936], [2.716, 0.662, 9.479], [1.831, 8.464, 0.699], [9.159, 4.15, 2.495], [0.869, 7.041, 4.969], [5.702, 0.388, 5.672], [10.457, 10.839, 1.965], [0.156, 3.046, 0.267]], "N": [[9.305, 9.023, 3.1], [7.099, 1.212, 10.234], [6.012, 7.411, 1.771], [5.236, 9.997, 1.762], [9.09, 1.959, 8.253], [7.779, 10.861, 4.542], [4.231, 4.358, 5.621], [0.275, 3.423, 8.966], [9.828, 0.625, 11.064], [4.564, 1.3, 0.726], [4.053, 8.247, 10.743], [8.465, 8.409, 5.98], [4.726, 7.133, 4.614], [7.254, 6.026, 10.807], [2.686, 2.911, 2.337], [2.276, 2.403, 4.965], [3.497, 7.845, 2.229], [5.77, 1.206, 3.33], [0.405, 7.126, 10.331], [1.731, 5.306, 1.086], [8.887, 7.331, 8.881], [1.513, 4.59, 6.712], [0.704, 0.76, 3.431], [2.249, 5.215, 4.103]], "O": [[0.0, 7.139, 1.927], [10.369, 9.482, 9.427], [1.185, 9.184, 4.141], [10.901, 7.59, 6.997], [2.505, 7.949, 6.508], [4.215, 9.977, 6.078], [2.366, 2.173, 7.645], [4.711, 2.004, 9.262], [1.576, 0.015, 5.914], [7.072, 3.571, 8.84], [8.999, 5.727, 6.733], [2.223, 2.324, 10.871], [6.938, 4.724, 2.029], [0.213, 3.875, 2.802], [4.666, 8.53, 8.078], [8.114, 2.372, 3.824], [4.972, 10.609, 9.756], [0.008, 1.851, 6.665], [2.42, 9.878, 8.243], [10.158, 5.033, 0.367], [8.618, 2.861, 0.695], [9.365, 8.374, 0.45], [4.435, 3.905, 0.448], [8.56, 6.558, 2.192], [2.861, 4.689, 8.967], [0.334, 0.615, 8.904], [0.976, 10.422, 0.112], [6.349, 6.361, 8.27], [6.754, 1.458, 7.236], [4.544, 5.332, 2.936], [3.3, 0.399, 3.074], [6.628, 8.559, 9.858], [7.991, 0.516, 1.784], [10.281, 10.401, 5.3]], "Si": [[1.75, 3.765, 8.179], [2.173, 1.634, 3.384], [0.287, 6.021, 0.576], [10.9, 10.844, 10.212], [8.848, 9.519, 4.725], [7.469, 2.004, 8.59], [5.045, 8.976, 9.61], [3.385, 9.139, 7.19], [1.592, 1.626, 6.278], [2.48, 4.074, 5.446], [10.042, 7.956, 10.029], [10.705, 2.043, 8.303], [4.659, 8.532, 1.197], [1.717, 4.425, 2.565], [4.793, 6.97, 2.905], [7.229, 7.007, 9.456], [9.613, 7.782, 2.046], [9.271, 7.272, 7.025], [8.383, 1.334, 0.312], [5.382, 1.005, 10.314], [3.965, 5.593, 4.512], [7.442, 0.939, 3.355], [7.159, 6.184, 1.351], [4.762, 0.425, 2.205], [0.657, 10.642, 4.565], [3.44, 2.671, 0.751]]}}, "structure_relaxed_by_dft": {"cubic_cell_side_angstrom": 11.095, "positions_angstrom": {"Ca": [[3.425, 9.237, 4.089], [4.999, 3.963, 7.953], [0.297, 9.744, 7.356], [5.784, 3.509, 3.507], [7.379, 9.433, 1.229], [6.203, 7.548, 6.387], [1.576, 6.615, 8.136], [9.111, 4.686, 8.795], [8.895, 1.49, 5.872], [6.587, 3.728, 11.063], [3.583, 5.771, 10.89], [2.707, 0.658, 9.454], [1.827, 8.451, 0.727], [9.153, 4.132, 2.482], [0.889, 7.007, 5.005], [5.667, 0.422, 5.663], [10.453, 10.804, 1.953], [0.144, 3.033, 0.266]], "N": [[9.279, 9.009, 3.098], [7.087, 1.208, 10.218], [6.02, 7.409, 1.766], [5.235, 9.989, 1.752], [9.075, 1.964, 8.256], [7.761, 10.844, 4.531], [4.237, 4.342, 5.611], [0.272, 3.433, 8.953], [9.823, 0.621, 11.049], [4.545, 1.303, 0.708], [4.034, 8.241, 10.722], [8.462, 8.406, 5.991], [4.736, 7.127, 4.608], [7.244, 5.993, 10.791], [2.683, 2.912, 2.321], [2.265, 2.403, 4.952], [3.508, 7.831, 2.232], [5.763, 1.216, 3.307], [0.404, 7.12, 10.325], [1.748, 5.315, 1.076], [8.87, 7.321, 8.885], [1.516, 4.603, 6.696], [0.705, 0.754, 3.416], [2.265, 5.21, 4.092]], "O": [[0.008, 7.127, 1.93], [10.361, 9.469, 9.406], [1.176, 9.16, 4.137], [10.893, 7.573, 7.02], [2.511, 7.93, 6.483], [4.194, 9.984, 6.064], [2.352, 2.178, 7.631], [4.702, 2.003, 9.235], [1.567, 0.013, 5.905], [7.053, 3.568, 8.848], [8.959, 5.721, 6.746], [2.203, 2.313, 10.844], [6.935, 4.708, 2.028], [0.223, 3.889, 2.787], [4.666, 8.516, 8.055], [8.095, 2.379, 3.827], [4.951, 10.597, 9.717], [11.09, 1.859, 6.649], [2.402, 9.845, 8.234], [10.151, 5.023, 0.37], [8.614, 2.852, 0.685], [9.355, 8.364, 0.457], [4.406, 3.918, 0.411], [8.558, 6.534, 2.196], [2.86, 4.693, 8.95], [0.338, 0.616, 8.879], [0.987, 10.407, 0.1], [6.328, 6.356, 8.264], [6.75, 1.476, 7.21], [4.573, 5.32, 2.939], [3.295, 0.4, 3.058], [6.613, 8.546, 9.864], [7.988, 0.514, 1.784], [10.263, 10.387, 5.292]], "Si": [[1.742, 3.769, 8.162], [2.17, 1.639, 3.37], [0.295, 6.013, 0.577], [10.89, 10.831, 10.188], [8.832, 9.506, 4.724], [7.455, 2.001, 8.584], [5.034, 8.965, 9.592], [3.38, 9.125, 7.174], [1.577, 1.627, 6.263], [2.481, 4.07, 5.436], [10.028, 7.946, 10.02], [10.69, 2.051, 8.291], [4.654, 8.526, 1.186], [1.732, 4.432, 2.552], [4.811, 6.963, 2.903], [7.215, 6.996, 9.455], [9.605, 7.764, 2.054], [9.256, 7.268, 7.038], [8.373, 1.321, 0.303], [5.37, 1.0, 10.291], [3.976, 5.588, 4.515], [7.431, 0.94, 3.352], [7.156, 6.169, 1.345], [4.754, 0.434, 2.188], [0.653, 10.626, 4.554], [3.425, 2.674, 0.734]]}}, "run_times": ["melt and quench on the learned potential PET-MAD-S 1.6 (with VASP's single points, to correct its pressure), 6 runs (102 to 103 atoms): 4,153 to 19,185 s each on 4 vCPUs (AMD EPYC, Intel Xeon).", "r²SCAN+rVV10 relaxation in VASP, 6 runs (102 to 103 atoms): 255 to 511 s each on 16 vCPUs (AMD EPYC, Intel Xeon).", "r²SCAN response to a field in VASP, 4 runs (102 to 103 atoms): 1,104 to 1,558 s each on 16 vCPUs (AMD EPYC, Intel Xeon).", "r²SCAN+rVV10 force constants in VASP, 4 runs (102 to 103 atoms): 456 to 734 s each on 16 vCPUs (AMD EPYC, Intel Xeon).", "r²SCAN+rVV10 elastic constants in VASP, 6 runs (102 to 103 atoms): 678 to 1,160 s each on 16 vCPUs (AMD EPYC, Intel Xeon).", "HSE06 levels in VASP, 4 runs (102 to 103 atoms): 168 to 274 s each on 16 vCPUs (AMD EPYC).", "r²SCAN optical spectrum in VASP, 4 runs (102 to 103 atoms): 531 to 873 s each on 16 vCPUs (AMD EPYC, Intel Xeon)."]}